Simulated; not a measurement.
{"formula": "Rb2LiFeAs2", "space_group": "Ibam", "property": "Bader charges", "method": {"name": "r²SCAN+rVV10, with Bader's analysis of the density", "program": "our DFT code", "known_error": "In our tests on over 100 crystals, our DFT code's and VASP's mean charges of an element differed by 0.01 e in the median, and by about 0.3 e at most, in perchlorates, where our DFT code's match a calculation with all the electrons."}, "notes": ["A Bader charge is not an oxidation state: in a salt it's usually smaller, and in an alloy it also counts how the atoms share the space.", "Our own script averages the atoms' charges, and gives any maximum of the density on a bond between two like atoms of a non-metal or metalloid to those atoms.", "The remaining notes are on the crystal's structure and ground state.", "r²SCAN's large moments can open a gap in a chalcogenide or pnictide of Fe, Co or Ni that is really a metal, as FeSe is, though a real gap may also be over twice as wide.", "r²SCAN+rVV10 can choose the wrong magnetic order, or give one to a crystal that really has none."], "caution": "The crystal's structure or ground state is in some doubt; see the notes after the results.", "values": {"mean_charges_e": {"Rb": 0.71, "Li": 0.86, "Fe": 0.67, "As": -1.48}, "mean_basin_volumes_Å3": {"Rb": 28.8, "Li": 3.9, "Fe": 14.2, "As": 38.6}}, "structure": {"cell": {"a": 6.346, "b": 15.608, "c": 6.177}, "sites": [["Rb", "8j", 0.2247, 0.175, 0], ["Li", "4a", 0, 0, 0.25], ["Fe", "4b", 0.5, 0, 0.25], ["As", "8j", 0.2193, 0.4162, 0]], "relaxed_in": "r²SCAN+rVV10", "starting_structure": "a calculated one from the Alexandria database"}, "ground_state": {"method": "r²SCAN+rVV10", "program": "our DFT code", "energy_above_hull_meV_per_atom": 0, "magnetic_order": "antiferromagnetic"}, "notes_on_the_results": {"notes": ["The remaining notes are on the crystal's structure and ground state.", "The crystal's relaxation moved far from the starting structure.", "The crystal's strongest bonds, judged by their lengths, formed layers before its relaxation, and now form a three-dimensional network."]}, "run_times": {"this_property": ["Our DFT code, r²SCAN+rVV10 single point with Bader charges (24 atoms, 72 k-points, spin-polarised): 67 s on 16 vCPUs (Intel Xeon)."]}}